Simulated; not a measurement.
{"title": "On α-AlF₃(01-12) at its sixfold site, TiCl₄ hands one Cl to one Al atom, and leaves with one of the surface's halogen atoms", "sort": "barrier of a ligand exchange", "process": "A model of a step in thermal atomic layer etching. Materials and reagents are varied systematically, so this pair needn't be a known or workable etch.", "equation": "F* + TiCl₄ → Cl* + TiFCl₃", "notation": "A star marks what is bound to the surface. Each gas is the one written molecule, though some would condense or form dimers, as those of Al and Ga do strongly.", "surface": "α-AlF₃(01-12) at its sixfold site. The reacting atom is one of the top Al atoms, chosen for its bonds to F. It starts with 6 F as neighbours, of which 1 F is terminal. Only paths that hand the ligand to that atom were searched.", "series": [{"series": "On fluorides and fluorinated surfaces, TiCl₄ hands one Cl to a metal atom, and leaves with one of the surface's halogen atoms", "what_changes": "the surface", "here": "α-AlF₃(01-12) at its sixfold site"}, {"series": "On surfaces of AlF₃, TiCl₄ hands one Cl to a metal atom, and leaves with one of the surface's halogen atoms", "what_changes": "the face or the site", "here": "α-AlF₃(01-12) at its sixfold site"}, {"series": "On α-AlF₃(01-12) at its sixfold site, a reagent hands one Cl to one Al atom, and leaves with one of the surface's halogen atoms", "what_changes": "the reagent", "here": "TiCl₄"}, {"series": "On α-AlF₃(01-12) at its sixfold site, MCl₄ hands one Cl to one Al atom, and leaves with one of the surface's halogen atoms", "what_changes": "the central atom M", "here": "Ti"}, {"series": "On α-AlF₃(01-12) at its sixfold site, TiCl₄ hands one Cl after another to one Al atom", "what_changes": "the number that the atom has already", "here": 0}, {"series": "On α-AlF₃(01-12) at its sixfold site, TiL₄ hands one L to one Al atom, and leaves with one of the surface's halogen atoms", "what_changes": "the ligand L", "here": "Cl"}], "method": {"slab": "The slab was cut from the crystal, at r²SCAN+rVV10's lattice, as a stoichiometric and nonpolar one whose ending the learned potential PET-MAD chose. Both its sides were relaxed in r²SCAN+rVV10 before its lowest atoms were held. For this record DFT relaxed all but the 56 held atoms of the slab's 192 (Al₄₈F₁₄₄), in a periodic cell of 13.87 by 13.87 Å at 88° (1.92 nm²) that is 27.5 Å high.", "dft": "Plane-wave PAW DFT, with a cutoff of 570 eV (around which the plane waves fade out), the Γ point alone, Gaussian smearing of 0.02 eV and a dipole correction. Each gas is one molecule in a box, at the same cutoff. Structures were converged on r²SCAN+rVV10's own forces, to 0.03 eV/Å unless a doubt says otherwise, by our optimiser, in which a learned potential only chooses the next point. Each energy is then a single point with a search for lower electronic states, magnetic ones included. The values in HSE06-D3(BJ), rev-vdW-DF2, RPBE and ωB97M-V are such single points on r²SCAN+rVV10's structures, and not those methods' own minima or saddles. RPBE has no dispersion term, so can put a state that dispersion binds, as it does a large adsorbed molecule, far too high.", "search": "Paths were searched with the potential PET-MAD (PET-MAD-S 1.6, learned from r²SCAN without spin), with D3(BJ) added. From 60 choices of reacting atoms it relaxed 266 poses with the bonds half made, tried to climb from 41 of them to saddles, and drove the bonds from 20 other starts, and found 37 paths, repeats included. The choices were of these sorts: Ti goes to a terminal F of the same Al atom; Ti goes to a bridging F of the same Al atom; Ti goes to a bridging F that isn't bonded to that Al atom; Ti goes to a terminal F that isn't bonded to that Al atom. 5 of the lowest paths were then tried in the DFT run that was kept. The record gives one that runs downhill from the gas if there is one, and otherwise the lowest, preferring those without side reactions. Each saddle has a negative curvature in DFT, and was followed down on both sides. A lower path, or another reaction altogether, may exist. Any barrier between the gas and the path's start wasn't searched for in DFT. Where a path's products lie above its saddle, it was ranked mostly by their energy in the potential. The potential also searched for deeper bound states, from about 30 starts in which the ligand had already passed. In r²SCAN+rVV10, none had a rise to the products over 0.1 eV above the path's largest.", "zero_point_terms": "They are harmonic, from the vibrations of 12 atoms at and around the reacting bonds, with all the others held.", "warnings": "The optimiser's points go through the program's interface for dynamics, which can warn of a trajectory's energy whenever the search jumps to an unrelated structure. A real change of electronic state at a given structure shows against its single point, and is then listed as a doubt."}, "known_errors": ["This sort missed our check against the temperatures at which chlorosilanes begin to exchange Cl for F on fluoride powders, which tests only an order. Over 14 cases, the path's highest point over the free reagent in r²SCAN+rVV10 put 16 of 22 like pairs (73%) in the measured order, where the mark was 75% and chance gives 50%. No other reagent or sort of surface was tested. Si(CH₃)₄, which doesn't react, lay above SiCl₄ on 5 of the 5 fluorides that have both values, where the mark was 5 of 6. No single step's measured barrier was found.", "A search with twice the effort and another seed led DFT to a highest saddle or a product over 0.1 eV lower in 8 of 28 repeated cases (by up to 1.19 eV), and to another sort of outcome in 3. On bare oxides alone, it found a lower one in 4 of 7. A finer k-mesh changed 14 cases' energies by 0.003 eV on average (0.4% of their mean size), and by at most 0.01.", "Molecules and crystals passed our check of the changes between like cases, against measured or tabulated enthalpies, which include the vibrations that these energies lack. r²SCAN+rVV10's mean errors, with their shares of the enthalpies' mean size, were 0.17 eV (5%) for 19 sublimations of halides, 0.10 eV (9%) for 13 gaseous dimers and adducts, 0.31 eV (33%) for 9 gas reactions that each exchange two to four F for Cl (half of it from InF₃ alone) and 0.33 eV (35%) for 4 reactions that form gaseous acetylacetonates. In the first two groups its values mostly lie above the enthalpies. On r²SCAN+rVV10's structures the four shares were 4, 8, 50 and 52% in HSE06-D3(BJ); 11, 10, 39 and 46% in rev-vdW-DF2; 43, 42, 41 and 53% in RPBE; 4, 5, 35 and 24% in ωB97M-V.", "Energies are electronic ones, extrapolated to no smearing, with no zero-point, thermal or entropy terms and no spin–orbit coupling. They hold for this slab and coverage, and the slab's size wasn't varied for this case."], "doubts": ["Some of these results are doubtful; see the notes after them."], "reacting_bonds": {"site_and_mechanism": "Ti goes to a terminal F of the same Al atom", "bonds_to_form": ["Cl194–Al18", "Ti193–F178"], "bonds_to_break": ["Ti193–Cl194"], "bonds_free_to_break_or_stay": ["F178–Al18"]}, "outcome": "One saddle was found on the path. The step's largest rise is from the path's start to the products apart.", "values": [{"quantity": "barrier", "definition": "The energy of the saddle less that of the path's start.", "eV": {"r²SCAN+rVV10": 1.47, "HSE06-D3(BJ)": 1.38, "rev-vdW-DF2": 1.28, "RPBE": 0.92, "ωB97M-V": 1.36}, "agreement": "The slab's 4 methods with dispersion span 0.19 eV, or 13% of r²SCAN+rVV10's value.", "zero_point_term_to_add_eV": {"r²SCAN+rVV10": -0.03}}, {"quantity": "saddle's energy from the gas", "definition": "The energy of the saddle less that of the reactants apart. It's negative where the saddle lies below the gas's level.", "eV": {"r²SCAN+rVV10": -0.14, "HSE06-D3(BJ)": -0.11, "rev-vdW-DF2": 0.06, "RPBE": 1.0, "ωB97M-V": -0.19}, "agreement": "The slab's 4 methods with dispersion disagree on the sign, and span 0.25 eV, or 179% of r²SCAN+rVV10's value. RPBE, without dispersion, has the opposite sign to r²SCAN+rVV10.", "zero_point_term_to_add_eV": {"r²SCAN+rVV10": 0.02}}, {"quantity": "reverse barrier", "definition": "The energy of the saddle less that of the path's end.", "eV": {"r²SCAN+rVV10": 0.88, "HSE06-D3(BJ)": 0.9, "rev-vdW-DF2": 0.78, "RPBE": 0.76, "ωB97M-V": 0.85}, "agreement": "The slab's 4 methods with dispersion span 0.12 eV, or 14% of r²SCAN+rVV10's value.", "zero_point_term_to_add_eV": {"r²SCAN+rVV10": -0.01}}, {"quantity": "largest rise", "definition": "Each method's own largest rise from one state to a later one, between the reactants and the products, among the states that it calculated. In r²SCAN+rVV10 it's from the path's start to the products apart.", "eV": {"r²SCAN+rVV10": 1.75, "HSE06-D3(BJ)": 1.6, "rev-vdW-DF2": 1.36, "RPBE": 1.0, "ωB97M-V": 1.62}, "agreement": "The slab's 4 methods with dispersion span 0.39 eV, or 22% of r²SCAN+rVV10's value.", "zero_point_term_to_add_eV": {"r²SCAN+rVV10": -0.06}}, {"quantity": "adsorption energy", "definition": "The energy of the path's start less that of the reactants apart. It's negative where the gas binds. That state is a chemically bound adduct, with Ti193–F178 formed. Only places near the reacting sites were searched.", "eV": {"r²SCAN+rVV10": -1.62, "HSE06-D3(BJ)": -1.49, "rev-vdW-DF2": -1.22, "RPBE": 0.08, "ωB97M-V": -1.55}, "agreement": "The slab's 4 methods with dispersion agree on the sign, and span 0.40 eV, or 25% of r²SCAN+rVV10's value. RPBE, without dispersion, has the opposite sign to r²SCAN+rVV10.", "zero_point_term_to_add_eV": {"r²SCAN+rVV10": 0.05}}, {"quantity": "reaction energy", "definition": "The energy of the products apart less that of the reactants apart. It's negative where the step releases energy. The surface after was relaxed from this path's end, and may not be in its lowest form.", "eV": {"r²SCAN+rVV10": 0.14, "HSE06-D3(BJ)": 0.11, "rev-vdW-DF2": 0.14, "RPBE": 0.17, "ωB97M-V": 0.07}, "agreement": "The slab's 4 methods with dispersion agree on the sign, and span 0.07 eV, or 50% of r²SCAN+rVV10's value. RPBE, without dispersion, has the same sign as r²SCAN+rVV10.", "zero_point_term_to_add_eV": {"r²SCAN+rVV10": -0.01}}, {"quantity": "reaction energy before anything leaves", "definition": "The energy of the path's end less that of the reactants apart.", "eV": {"r²SCAN+rVV10": -1.02, "HSE06-D3(BJ)": -1.01, "rev-vdW-DF2": -0.72, "RPBE": 0.24, "ωB97M-V": -1.04}, "agreement": "The slab's 4 methods with dispersion agree on the sign, and span 0.32 eV, or 31% of r²SCAN+rVV10's value. RPBE, without dispersion, has the opposite sign to r²SCAN+rVV10.", "zero_point_term_to_add_eV": {"r²SCAN+rVV10": 0.02}}, {"quantity": "desorption energy of what leaves", "definition": "The energy of the products apart less that of the path's end. It includes the surface's relaxation afterwards, and no barrier to it was searched for.", "eV": {"r²SCAN+rVV10": 1.16, "HSE06-D3(BJ)": 1.12, "rev-vdW-DF2": 0.86, "RPBE": -0.07, "ωB97M-V": 1.12}, "agreement": "The slab's 4 methods with dispersion agree on the sign, and span 0.30 eV, or 26% of r²SCAN+rVV10's value. RPBE, without dispersion, has the opposite sign to r²SCAN+rVV10.", "zero_point_term_to_add_eV": {"r²SCAN+rVV10": -0.03}}], "rate_constants": {"about": "log₁₀ of rates in s⁻¹ over one saddle at one site, by harmonic transition-state theory. Each takes its method's energies, and r²SCAN+rVV10's quantum vibrations of the atoms that the zero-point terms cover, with those under 50 cm⁻¹ raised to that. The spread is that of the methods with dispersion. It isn't the whole error, since tunnelling, other paths, anharmonic motion and the other atoms' entropy are left out. None is given where a barrier is too low for the theory, or from a molecule that the method binds by under 3kT. They haven't been checked against measurements, and aren't rates of growth or etching.", "tables": [{"of": "From the gas over the saddle. It's for a free site and an ideal gas at 1 Torr, and holds while adsorbed molecules mostly desorb again. None is given where they would mostly fill the site. The products lie above this saddle, so the whole step can be far slower.", "rates": [{"celsius": 250, "log10_per_second": {"r²SCAN+rVV10": null, "HSE06-D3(BJ)": null, "rev-vdW-DF2": -0.4, "RPBE": -9.4, "ωB97M-V": null}}, {"celsius": 350, "log10_per_second": {"r²SCAN+rVV10": 1.5, "HSE06-D3(BJ)": 1.2, "rev-vdW-DF2": -0.1, "RPBE": -7.7, "ωB97M-V": 1.9}, "spread_in_decades": 2.0}]}, {"of": "From the path's start over the saddle. The molecule can desorb instead, so this doesn't rank gases by how readily they react. The products lie above this saddle, so the whole step can be far slower.", "rates": [{"celsius": 150, "log10_per_second": {"r²SCAN+rVV10": -3.6, "HSE06-D3(BJ)": -2.6, "rev-vdW-DF2": -1.4, "RPBE": null, "ωB97M-V": -2.3}, "spread_in_decades": 2.2}, {"celsius": 250, "log10_per_second": {"r²SCAN+rVV10": -0.3, "HSE06-D3(BJ)": 0.6, "rev-vdW-DF2": 1.5, "RPBE": null, "ωB97M-V": 0.8}, "spread_in_decades": 1.8}, {"celsius": 350, "log10_per_second": {"r²SCAN+rVV10": 2.0, "HSE06-D3(BJ)": 2.7, "rev-vdW-DF2": 3.5, "RPBE": null, "ωB97M-V": 2.9}, "spread_in_decades": 1.5}]}, {"of": "Backwards from the path's end over the saddle. The molecule can desorb instead, so this doesn't rank gases by how readily they react.", "rates": [{"celsius": 150, "log10_per_second": {"r²SCAN+rVV10": 2.4, "HSE06-D3(BJ)": 2.1, "rev-vdW-DF2": 3.6, "RPBE": null, "ωB97M-V": 2.7}, "spread_in_decades": 1.5}, {"celsius": 250, "log10_per_second": {"r²SCAN+rVV10": 4.4, "HSE06-D3(BJ)": 4.2, "rev-vdW-DF2": 5.4, "RPBE": null, "ωB97M-V": 4.7}, "spread_in_decades": 1.2}, {"celsius": 350, "log10_per_second": {"r²SCAN+rVV10": 5.8, "HSE06-D3(BJ)": 5.6, "rev-vdW-DF2": 6.6, "RPBE": null, "ωB97M-V": 6.0}, "spread_in_decades": 1.0}]}]}, "notes": ["The bond Ti193–F178 is already made at the path's start, so the reagent is chemically bound there, and any barrier to that bond's forming is unknown.", "DFT's first path began with a bond already formed or parted, and the way there raised its top to +0.52 eV from the reactants apart in r²SCAN+rVV10. It then tried the proposed paths that start earlier and whose saddles lay below that. This record gives the second path. The first's reaction energy is +0.14 eV."], "states": {"about": "All of these are r²SCAN+rVV10's, unless a key names another method. An atom's number is its place in the cell, and a bonded neighbour is any atom within about 1.3 times the sum of the covalent radii, which at a saddle can be a mere contact. Energies count from the surface before the step, with any arriving gas far away. An imaginary wavenumber is from DFT's curvature along a direction that the optimiser's model gave, so its size is a lower limit. A slab's gap and edges are those of the whole thin slab at its k-points, surface states and underside included, so they aren't the material's own. Where a molecule has no bound empty level, its LUMO is a state of its box. The dipole is the whole cell's, and is positive where its positive end is on top.", "in_order": [{"state": "the surface before the step", "is": "a minimum", "lengths_Å": {"F178–Al18": 1.66}, "bonded_neighbours_Å": {"Al18": "F178 1.66, F65 1.83, F117 1.84, F105 1.85, F104 1.86, F61 1.90", "F178": "Al18 1.66"}, "bader_charges_e": {"Al18": 2.66, "F178": -0.87}, "gap_eV": {"r²SCAN+rVV10": 6.76, "HSE06-D3(BJ)": 8.19}, "band_edges_from_the_vacuum_eV": {"r²SCAN+rVV10": {"highest_filled": -10.18, "lowest_empty": -3.42}, "HSE06-D3(BJ)": {"highest_filled": -11.36, "lowest_empty": -3.17}}, "dipole_e_Å": 0.0}, {"state": "the arriving gas", "is": "a molecule of TiCl₄", "lengths_Å": {"Ti193–Cl194": 2.17}, "bonded_neighbours_Å": {"Ti193": "Cl194 2.17, Cl197 2.17, Cl196 2.17, Cl195 2.17", "Cl194": "Ti193 2.17"}, "bader_charges_e": {"Ti193": 2.03, "Cl194": -0.51}, "homo_lumo_gap_eV": {"r²SCAN+rVV10": 4.07, "HSE06-D3(BJ)": 5.11}}, {"state": "the path's start", "is": "a minimum", "energy_eV": -1.62, "lengths_Å": {"Cl194–Al18": 3.79, "Ti193–F178": 1.99, "Ti193–Cl194": 2.36, "F178–Al18": 1.75}, "bonded_neighbours_Å": {"Al18": "F178 1.75, F104 1.80, F105 1.80, F61 1.81, F65 1.82, F117 1.82", "F178": "Al18 1.75, Ti193 1.99", "Ti193": "F178 1.99, Cl197 2.15, Cl196 2.15, Cl194 2.36, Cl195 2.36", "Cl194": "Ti193 2.36, Al17 2.48"}, "bader_charges_e": {"Al18": 2.66, "F178": -0.82, "Ti193": 2.11, "Cl194": -0.62, "sum over the atoms from the gas": 0.03}, "gap_eV": {"r²SCAN+rVV10": 3.34, "HSE06-D3(BJ)": 4.42}, "dipole_e_Å": 0.72, "other_bonds_since_the_reactants": "Al16–Cl195 and Al17–Cl194 formed"}, {"state": "the saddle", "is": "a saddle", "energy_eV": -0.14, "lengths_Å": {"Cl194–Al18": 2.88, "Ti193–F178": 1.76, "Ti193–Cl194": 3.86, "F178–Al18": 2.6}, "angles_deg": {"Ti193–Cl194–Al18": 73, "F178–Al18–Cl194": 65, "Cl194–Ti193–F178": 47, "Al18–F178–Ti193": 140}, "imaginary_wavenumber_per_cm": 72, "bonded_neighbours_Å": {"Al18": "F105 1.77, F117 1.77, F104 1.78, F61 1.82, F65 1.85", "F178": "Ti193 1.76", "Ti193": "F178 1.76, Cl197 2.15, Cl196 2.15, Cl195 2.22", "Cl194": "Al17 2.25"}, "bader_charges_e": {"Al18": 2.65, "F178": -0.64, "Ti193": 2.13, "Cl194": -0.79}, "gap_eV": {"r²SCAN+rVV10": 2.73, "HSE06-D3(BJ)": 3.85}, "dipole_e_Å": 0.9, "other_bonds_since_the_reactants": "Al16–Cl195 and Al17–Cl194 formed"}, {"state": "the path's end", "is": "a minimum", "energy_eV": -1.02, "lengths_Å": {"Cl194–Al18": 2.14, "Ti193–F178": 1.75, "Ti193–Cl194": 4.16, "F178–Al18": 4.7}, "bonded_neighbours_Å": {"Al18": "F104 1.82, F117 1.83, F105 1.85, F65 1.86, F61 1.92, Cl194 2.14", "F178": "Ti193 1.75", "Ti193": "F178 1.75, F183 2.10, Cl196 2.17, Cl197 2.18, Cl195 2.36", "Cl194": "Al18 2.14"}, "bader_charges_e": {"Al18": 2.63, "F178": -0.59, "Ti193": 2.2, "Cl194": -0.81}, "gap_eV": {"r²SCAN+rVV10": 2.88, "HSE06-D3(BJ)": 3.98}, "dipole_e_Å": 0.27, "other_bonds_since_the_reactants": "Al16–Cl195 and F183–Ti193 formed"}, {"state": "the surface after the step", "is": "a minimum", "lengths_Å": {"Cl194–Al18": 2.14}, "bonded_neighbours_Å": {"Al18": "F65 1.83, F117 1.84, F105 1.84, F104 1.85, F61 1.91, Cl194 2.14", "Cl194": "Al18 2.14"}, "bader_charges_e": {"Al18": 2.63, "Cl194": -0.81}, "gap_eV": {"r²SCAN+rVV10": 5.26, "HSE06-D3(BJ)": 6.19}, "band_edges_from_the_vacuum_eV": {"r²SCAN+rVV10": {"highest_filled": -8.7, "lowest_empty": -3.43}, "HSE06-D3(BJ)": {"highest_filled": -9.37, "lowest_empty": -3.18}}, "dipole_e_Å": -0.01}, {"state": "the leaving gas", "is": "a molecule of TiCl₃F", "lengths_Å": {"Ti193–F178": 1.74}, "bonded_neighbours_Å": {"F178": "Ti193 1.74", "Ti193": "F178 1.74, Cl195 2.18, Cl196 2.18, Cl197 2.18"}, "bader_charges_e": {"F178": -0.59, "Ti193": 2.13}, "homo_lumo_gap_eV": {"r²SCAN+rVV10": 4.17, "HSE06-D3(BJ)": 5.21}}]}, "structures": {"about": "Positions in Å of the reacting groups and the atoms that hold them, with the vacuum along +z. The minima and saddles are r²SCAN+rVV10's. The slab is periodic in its plane, so two bonded atoms may be printed a cell apart.", "the path's start": "Al16 10.93 3.83 14.71; Al17 7.36 0.41 14.71; Al18 10.86 0.35 14.75; F61 11.13 -0.06 13.00; F65 12.63 0.07 15.07; F104 11.22 2.08 14.39; F105 9.12 0.66 14.40; F117 10.52 -1.40 15.10; F178 10.63 0.72 16.45; F183 14.19 4.27 16.52; Ti193 9.67 1.74 17.86; Cl194 7.91 0.35 17.12; Cl195 11.18 3.40 17.12; Cl196 8.38 3.12 18.89; Cl197 10.62 0.72 19.49", "the saddle": "Al16 10.89 3.88 14.71; Al17 7.44 0.41 14.72; Al18 10.76 0.34 14.71; F61 11.19 -0.02 12.98; F65 12.56 0.09 15.03; F104 11.14 2.08 14.78; F105 9.17 0.73 14.04; F117 10.52 -1.37 15.11; F178 11.50 0.70 17.18; F183 14.18 4.22 16.54; Ti193 11.63 1.99 18.37; Cl194 8.62 0.31 16.64; Cl195 11.16 3.90 17.33; Cl196 10.27 1.68 20.00; Cl197 13.66 2.04 19.08", "the path's end": "Al16 10.96 3.87 14.74; Al17 7.32 0.43 14.54; Al18 10.80 0.39 14.93; F61 11.09 0.01 13.07; F65 12.62 0.08 15.13; F104 11.23 2.11 14.52; F105 9.06 0.66 14.36; F117 10.50 -1.41 15.06; F178 14.25 1.85 17.75; F183 14.15 4.12 16.52; Ti193 13.32 3.25 18.24; Cl194 10.30 0.67 16.99; Cl195 11.35 3.86 17.10; Cl196 12.17 2.36 19.86; Cl197 14.46 4.74 19.35"}, "notes_on_the_results": {"doubts": ["The highest saddle lies 0.7 eV above the top of the potential's best path. Either the potential is that far off here, or DFT has lost a lower route.", "DFT also converged a saddle 0.26 eV lower, on a proposed path that the kept run didn't follow. That may belong to only a part of the step or lead to a poorer product, or the barrier may be that much lower."]}, "run_times": ["search for a molecule's low forms with the learned potential OrbMol-v2, 2 runs (5 atoms): 14 to 16 s each on 8 vCPUs (AMD EPYC).", "search for the step's paths with the learned potential PET-MAD and D3(BJ) (197 atoms): 13,155 s on 16 vCPUs (AMD EPYC).", "r²SCAN+rVV10 relaxation, with the learned potential PET-MAD choosing the steps, 10 runs (192 to 197 atoms): 77 to 507 s each on 16 vCPUs (AMD EPYC, Intel Xeon).", "r²SCAN+rVV10 single point, with a search for lower electronic states, 20 runs (192 to 197 atoms): 75 to 410 s each on 16 vCPUs (AMD EPYC, AMD EPYC 9755, Intel Xeon).", "r²SCAN+rVV10 relaxation of a molecule in the DFT code, with the learned potential PET-MAD choosing the steps, 4 runs (5 atoms): 20 to 42 s each on 8 vCPUs (AMD EPYC).", "r²SCAN+rVV10 single point of a molecule in the DFT code, with a search for lower electronic states, 6 runs (5 atoms): 29 to 52 s each on 8 vCPUs (AMD EPYC).", "r²SCAN+rVV10 search for saddles and their ends in the DFT code, with the learned potential PET-MAD choosing the steps, 4 runs (197 atoms): 1,609 to 6,385 s each on 16 vCPUs (AMD EPYC).", "rev-vdW-DF2 single point of a molecule in the DFT code, with a search for lower electronic states, 5 runs (5 atoms): 15 to 27 s each on 8 vCPUs (AMD EPYC).", "RPBE single point of a molecule in the DFT code, with a search for lower electronic states, 5 runs (5 atoms): 8 to 14 s each on 8 vCPUs (AMD EPYC).", "HSE06-D3(BJ) single point of a molecule in the DFT code, with a search for lower electronic states, 3 runs (5 atoms): 21 to 23 s each on 8 vCPUs (AMD EPYC).", "ωB97M-V single point of a molecule in the DFT code, with a search for lower electronic states, 3 runs (5 atoms): 49 to 58 s each on 8 vCPUs (AMD EPYC).", "rev-vdW-DF2 single point, with a search for lower electronic states, 4 runs (192 to 197 atoms): 48 to 210 s each on 16 vCPUs (AMD EPYC).", "RPBE single point, with a search for lower electronic states, 4 runs (192 to 197 atoms): 39 to 191 s each on 16 vCPUs (AMD EPYC, Intel Xeon).", "HSE06-D3(BJ) single point, with a search for lower electronic states, 3 runs (192 to 197 atoms): 21 s each on one H100.", "ωB97M-V single point, with a search for lower electronic states, 2 runs (192 atoms): 36 to 45 s each on one H200.", "rev-vdW-DF2 single points on 6 structures in the DFT code, with a search for lower electronic states (197 atoms): 1,207 s on 16 vCPUs (Intel Xeon).", "RPBE single points on 6 structures in the DFT code, with a search for lower electronic states (197 atoms): 332 s on 16 vCPUs (AMD EPYC).", "HSE06-D3(BJ) single points on 6 structures in the DFT code, with a search for lower electronic states (197 atoms): 3,691 s on 16 vCPUs (AMD EPYC).", "ωB97M-V single points on 6 structures in the DFT code, with a search for lower electronic states (197 atoms): 26,996 s on 16 vCPUs (Intel Xeon).", "r²SCAN+rVV10 force constants by finite differences in the DFT code, 13 runs (192 to 197 atoms): 500 to 3,410 s each on 16 vCPUs (AMD EPYC, Intel Xeon, Intel Xeon 6975P-C).", "r²SCAN+rVV10 force constants by finite differences in the DFT code, 3 runs (5 atoms): 84 to 97 s each on 8 vCPUs (AMD EPYC).", "ωB97M-V single point, with a search for lower electronic states, 2 runs (192 to 197 atoms): 46 to 53 s each on one H100.", "rev-vdW-DF2 single points on 4 structures in the DFT code, with a search for lower electronic states (197 atoms): 314 s on 16 vCPUs (AMD EPYC).", "RPBE single points on 4 structures in the DFT code, with a search for lower electronic states (197 atoms): 158 s on 16 vCPUs (AMD EPYC).", "HSE06-D3(BJ) single points on 4 structures in the DFT code, with a search for lower electronic states (197 atoms): 85 s on one H100.", "ωB97M-V single points on 4 structures in the DFT code, with a search for lower electronic states (197 atoms): 176 s on one H100.", "search for bound states with the learned potential PET-MAD and D3(BJ) (197 atoms): 567 s on 16 vCPUs (Intel Xeon).", "HSE06-D3(BJ) single point, with a search for lower electronic states (192 atoms): 16 s on one H200.", "search for low forms with the learned potential PET-MAD and D3(BJ) (192 atoms): 1,493 s on 16 vCPUs (Intel Xeon).", "r²SCAN+rVV10 relaxation of a molecule in the DFT code, with the learned potential OrbMol-v2 choosing the steps, 2 runs (5 atoms): 15 to 17 s each on 16 vCPUs (AMD EPYC).", "HSE06-D3(BJ) single point of a molecule in the DFT code, with a search for lower electronic states (5 atoms): 10 s on one H100.", "ωB97M-V single point of a molecule in the DFT code, with a search for lower electronic states, 2 runs (5 atoms): 13 to 16 s each on one H200.", "HSE06-D3(BJ) single point of a molecule in the DFT code, with a search for lower electronic states (5 atoms): 14 s on one H200."]}